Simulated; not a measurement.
{"formula": "CaCu3Ru4O12", "space_group": "Im-3", "property": "surface energy and work function", "of": {"face": "(2 1 1)", "terminations": ["O, with CaRu (out of CaCuRu2) at 0.11 Å, O at 0.22 Å, O at 0.52 Å and O at 1.16 Å beneath it as cut", "O, with CuRu (out of CaCuRu2) at 0.64 Å and O at 1.05 Å beneath it as cut"]}, "method": {"name": "r²SCAN on a slab", "program": "dft", "known_error": "In our r²SCAN tests on four faces of Fe and Ni, work functions were 0.25 to 1.0 eV too low, and Fe's mean surface energy matched measurement; other magnets' are untested."}, "notes": ["The surface stress is rough: in our test on one face of a metal, it went from 0.8 to 1.9 N/m with the mesh and the thickness.", "The moments are sizes, for each element's outermost atoms, however deep those lie. Each is within a sphere whose radius is about 0.4 of its atom's shortest bond, so a change in that bond at the face changes the value by that alone.", "The cut isn't flat, but goes round some atoms.", "The cut breaks 11.9 Ru–O (1.99 Å), 8.9 Ca–O (2.62 Å) and 3.0 Cu–O (1.91 Å) bonds per nm², for the two new faces together.", "The slab's two sides differ, so its energy and stress are their means, and any pair of numbers is in the order of the terminations.", "The slab is bare and stoichiometric. A learned potential (PET-OMat) chose its cut and starting positions, from which r²SCAN relaxed it, with its middle held. A reconstruction may have been missed, and no other thickness was tried.", "The remaining notes are on the crystal's structure and ground state.", "r²SCAN binds monovalent Cu in oxides too weakly against divalent Cu and the metal, by about 0.1 eV for each Cu atom in our test against measurement. So it makes Cu₂O unstable against CuO and Cu, though the real one is stable.", "Without a U, r²SCAN can turn an insulating oxide or halide with moments into a metal.", "r²SCAN can give a metal moments that are too large, or that the real one lacks, and can choose the wrong order."], "caution": "Some of these results are doubtful; see the notes after them.", "values": {"mean_surface_energy_J_per_m2": 1.52, "work_function_eV": [4.94, 4.97], "mean_tensile_surface_stress_averaged_over_directions_N_per_m": 1.0, "outer_atoms_move_out_from_slab_middle_A": [{"O": -0.1}, {"O": 0.13}], "moment_within_spheres_of_topmost_atoms_μB": [{"Ru": 1.15, "Cu": 0.32}, {"Ru": 0.6, "Cu": 0.22}], "their_moment_within_spheres_in_the_crystal_μB": [{"Ru": 0.94, "Cu": 0.4}, {"Ru": 0.94, "Cu": 0.4}]}, "structure": {"cell": {"a": 7.411}, "sites": [["Ca", "2a", 0, 0, 0], ["Cu", "6b", 0, 0.5, 0.5], ["Ru", "8c", 0.25, 0.25, 0.25], ["O", "24g", 0, 0.1724, 0.3082]], "relaxed_in": "r²SCAN", "starting_structure": "a measured one from the Crystallography Open Database", "slab": {"atoms": 80, "thickness_A": 12.1, "surface_cell": {"a": 6.42, "b": 10.48, "gamma": 90.0}}}, "ground_state": {"method": "r²SCAN", "program": "dft", "energy_above_hull_meV_per_atom": 5, "magnetic_order": "ferrimagnetic"}, "notes_on_the_results": {"notes": ["Relaxing moves O atoms by up to 1.9 Å, so the values are of a face that has rearranged, and may no longer end as it was cut.", "The slab was started in the crystal's magnetic order, and no other was tried, but the spins of some Cu and Ru atoms near a face turned over.", "The remaining notes are on the crystal's structure and ground state.", "The ground state leaves out spin–orbit coupling, which is strong on Ru, and can change or remove the moments, and with them the order and any gap."]}, "run_times": {"this_property": ["The learned potential PET-OMat, first guess at the structure, which DFT may not use (20 atoms): 10 s on 4 vCPUs (AMD EPYC).", "The learned potential PET-OMat, screening and relaxations of candidate slabs, 4 runs: from 1.8 min (at most 96 atoms, 1 face) to 3.6 min (at most 137 atoms, 5 faces) on 16 vCPUs (AMD EPYC), summing to 11 min.", "r²SCAN relaxation in a fixed cell (60 atoms, 25 k-points, spin-polarised, cell with vacuum, 11 steps): 9.5 min on 16 vCPUs (Intel Xeon).", "r²SCAN single point, 2 runs (spin-polarised): 8 s (20 atoms, 1,152 k-points) and 11 s (60 atoms, 64 k-points, cell with vacuum) on one H100 GPU.", "r²SCAN single point (20 atoms, 1,053 k-points, spin-polarised): 2.5 min on 16 vCPUs (Intel Xeon).", "r²SCAN relaxation in a fixed cell, 3 runs (spin-polarised, cell with vacuum): from 1.9 min (40 atoms, 36 k-points, 5 steps) to 8.2 min (80 atoms, 24 k-points, 8 steps) on 16 vCPUs (AMD EPYC), summing to 14 min.", "r²SCAN single point, 4 runs (spin-polarised): from 2.6 min (40 atoms, 81 k-points, cell with vacuum) to 11 min (80 atoms, 54 k-points, cell with vacuum) on 16 vCPUs (AMD EPYC), summing to 24 min.", "Together these used 16 vCPU-hours and 20 s of an H100.", "These runs were for 4 cuts of its faces together."]}}